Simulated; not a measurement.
{"formula": "Mg5Au3Zn", "space_group": "P6_3/mcm", "property": "optical response and colour of a metal", "method": {"name": "r²SCAN", "program": "dft", "known_error": "In our tests on 21 metals, its reflectance near 633 nm missed the measured one by 4 percentage points in the median, but by 19 to 28 in copper, TiN and AuAl₂, and in an earlier test by 38 in VN."}, "notes": ["The spectrum is that of independent particles, without local fields or spin–orbit coupling. The free electrons' damping isn't calculated, but taken as 0.1 eV. The transitions between bands are smeared by 0.1 eV, and their lifetimes, which would smooth peaks and dips, are left out.", "A reflectance is a flat surface's at normal incidence, and the colour is that of its mirror reflection in daylight. They and ε are means over polarisations. The film is free-standing and has that mean ε, and the sunlight is AM1.5G. The sphere is far smaller than the wavelength, and a value for a range is a mean over photon energy.", "r²SCAN puts the filled d bands of Au too high, so any transitions from them begin too low, in a true metal by some tenths of an eV.", "The lowest plasmon is taken as the first energy at which ε₁ rises through zero with an ε₂ under 2, or under 5 if that zero is sharp. The strongest peak of energy loss can lie far higher. Over 8 eV ε₁ often grazes zero, so the plasmon can be many eV wide, and another zero could have counted. Its energy hasn't been tested against measurement."], "values": {"unscreened_plasma_energy_of_free_electrons_eV": 6.53, "polarisation_of_plasmon_and_onset": "none, as they are those of the mean ε", "lowest_plasmon_eV": 8.96, "interband_onset_eV": null, "reflectance_percent": {"450 nm": 80, "550 nm": 84, "633 nm": 83, "650 nm": 84}, "permittivity_at_633_nm": {"ε1": -25, "ε2": 14}, "interband_ε2": {"0.5 eV": 132, "0.75 eV": 84, "1 eV": 59, "1.25 eV": 39, "1.5 eV": 27, "2 eV": 13, "3 eV": 5.1, "5 eV": 3.0}, "plasmonic_quality_−ε1/ε2_at_633_nm": 1.8, "colour_CIELAB": {"L*": 93, "a*": -2, "b*": 3, "C*": 3}, "sunlight_absorbed_by_an_opaque_piece_percent": 16, "daylight_through_a_10_nm_film_percent": 24, "width_of_hyperbolic_range_eV": 0.0, "absorption_of_a_small_sphere_in_water_um2_per_um3": {"400 to 700 nm": 11, "700 to 1350 nm": 1.7}, "mean_interband_ε2_from_800_to_2500_nm": 63}, "structure": {"cell": {"a": 8.073, "c": 5.745}, "sites": [["Mg", "4d", "1/3", "2/3", 0], ["Mg", "6g", 0.3082, 0, 0.25], ["Au", "6g", 0.6432, 0, 0.25], ["Zn", "2b", 0, 0, 0]], "relaxed_in": "r²SCAN", "starting_structure": "a calculated one from the Alexandria database"}, "ground_state": {"method": "r²SCAN", "program": "dft", "energy_above_hull_meV_per_atom": 36, "magnetic_order": "none"}, "notes_on_the_results": {"notes": ["The free electrons' plasma energy is 6.53 eV (6.5 across c and 6.6 along c). With the transitions between bands, the lowest plasmon lies at 8.96 eV, where the mean ε₁ rises through zero and ε₂, with the free electrons' part, is 1.4.", "The mean ε₂ of the transitions between bands is already over 1 at 0.3 eV, the lowest energy that is looked at, so no onset is given. A clear window, in which it stays under 1 just above the plasmon, is looked for only where the plasmon lies under 5 eV.", "At 633 nm, by axis, ε is −28 + 12i across c and −20 + 18i along c. Depending on the polarisation, it reflects 87% across c and 76% along c, a contrast of 11 points.", "The absorption of a small sphere of it in water has no strong, clear peak between 0.5 and 5 eV, but rises to 158 μm² per μm³ by 5 eV. The sphere's plasmon needs ε₁ near −3.5 and a small ε₂."]}, "run_times": {"this_property": ["r²SCAN single point with independent-particle optics (18 atoms, 288 k-points, 217 bands, k·p interpolation between the k-points): 4.1 min on 4 vCPUs (Intel Xeon)."]}}